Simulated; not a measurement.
{"reaction": "PFCl2 → PCl2 + F", "what": "Loss of F from dichlorofluorophosphine as a radical, in the gas", "about": "Each species is calculated as one uncharged molecule in vacuum, in its lowest form found, whatever its form in a real solid, liquid or vapour. Molecules are chosen to fill series, and some have never been made.", "series": ["Loss of F from MFCl2 as a radical, in the gas", "Loss of X from PCl2X as a radical, in the gas", "Loss of F from PFZ2 as a radical, in the gas"], "method": {"program": "The DFT code, in Gaussian basis sets, with all electrons and scalar relativity (X2C).", "structures": "Shapes, conformers and spins were searched with the learned potential OrbMol-v2. The lowest few of each spin were then relaxed in PBE0-D3(BJ), which also gave the harmonic vibrations. That used x2c-TZVPPall on C and H, and the energies' basis on other atoms.", "energies": "Single points on those structures, each with a search for lower electronic states, in x2c-TZVPPall (quadruple zeta from K on) with added diffuse functions, and with no counterpoise correction. Open shells are unrestricted, and so is a singlet where that lowers it. Each species has the spin that is lowest in ωB97M-V, which is the main method. ωB97M(2) is a double hybrid.", "CCSD(T)": "On restricted Hartree–Fock orbitals, in x2c-TZVPPall, plus MP2's change on going to x2c-QZVPPall with added diffuse functions. Hf to Hg instead have cc-pwCVTZ-PP and cc-pwCVQZ-PP, with core potentials. The valence is correlated, with any shells just under it, and the rest is frozen. It isn't extrapolated to a complete basis.", "thermal_terms": "An ideal gas at 1 bar, of rigid rotors with PBE0-D3(BJ)'s unscaled harmonic vibrations. The entropy of modes under about 100 cm⁻¹ is damped by Grimme's formula. Only one conformer counts, so entropies and free energies of floppy molecules are rough. All the methods share these terms, and the spin–orbit shift.", "charges_and_bond_orders": "Intrinsic charges and spin populations come from the DFT code's own form of intrinsic atomic orbitals, and bond orders are Wiberg–Mayer indices in similar orbitals.", "spin_orbit_coupling": "Only degenerate radicals' first-order lowering is counted, from their PBE0 orbitals, or for a free atom from the DFT code's built-in PBE atom."}, "check_against_measurements": "On 36 measured main-group bond enthalpies (nearly all to H, halogens or alkyls, and none of them to Ga or In), ωB97M-V is off by a mean of 10 kJ/mol (3.1%), and passes the marks that were set beforehand. Its changes between like molecules are 18% off, and 40 of the 40 clear ones have the right sign. The other methods' mean errors are PBE0-D3(BJ) 4.7% on 39, r²SCAN-D4 5.4% on 39, ωB97M(2) 3.3%, CCSD(T) 3.3% on 38. Cases that the two ωB97M functionals were probably fitted to don't count for those.", "check_of_the_search": "Of 139 random reactions that were searched again, with 2.5 times the effort and other random starts, 0 of 263 species and 2 of 32 saddles came out over 4 kJ/mol lower. The largest fall in a barrier was 41 kJ/mol (13%). The reaction enthalpies moved by a mean of 0.1 kJ/mol (0.04%). That leaves out 1 whose repeat hadn't ended.", "products_less_reactants": {"enthalpy_at_298_K_kJ_per_mol": {"ωB97M-V": 491.3, "PBE0-D3(BJ)": 468.7, "r²SCAN-D4": 477.3, "ωB97M(2)": 486.7, "CCSD(T)": 481.9}, "agreement": "The 5 values agree on its sign. They span 23 kJ/mol, or 5% of ωB97M-V's.", "its_parts_kJ_per_mol": {"ωB97M-V electronic energy": 497.4, "spin–orbit shift": -1.7, "PBE0-D3(BJ) zero-point energy": -8.4, "heating to 298 K": 4.0}, "PBE0-D3(BJ)_entropy_at_298_K_J_per_mol_K": 137, "ωB97M-V_Gibbs_energy_at_1_bar_kJ_per_mol": {"298 K": 450, "500 K": 422, "700 K": 394}, "D3(BJ)_dispersion's_part_of_PBE0's_value_kJ_per_mol": 2.2}, "the_broken_bond_in_PBE0-D3(BJ)": {"ligand": "F", "distances_Å": {"P–F": 1.582}, "bond_order": 0.71, "relaxed_force_constant_N_per_m": 484, "ligand's_intrinsic_charge_e": -0.5, "ligand's_Bader_charge_e": -0.81, "electronic_energy_to_part_the_unrelaxed_fragments_kJ_per_mol": 475, "their_relaxation_afterwards_kJ_per_mol": {"the rest": 0, "the ligand": 0}}, "ceilings_on_the_rate": {"method": "A rough ceiling, as no path was searched: the equilibrium constant, times the rate at which the two products would rejoin if every collision of hard spheres 5 Å across did so, and at most kT/h. A barrier to rejoining, a change of spin or the need to line up makes the real rate lower, perhaps by powers of ten. It's the forward rate alone, in the high-pressure limit, so a small molecule at a reactor's pressure can be far slower, and a surface far faster. The rates aren't checked against measurements, and an error of 10 kJ/mol changes one 8-fold at 300 °C. The methods share their entropies, whose error can be tenfold too, and isn't in the spread.", "200 °C": {"log10_of_the_rate_per_s": {"ωB97M-V": -37.1, "PBE0-D3(BJ)": -34.6, "r²SCAN-D4": -35.5, "ωB97M(2)": -36.6, "CCSD(T)": -36.0}, "spread_across_methods_in_powers_of_ten": 2.5, "in_ωB97M-V": {"set_by": "the products' parting", "ΔH_kJ_per_mol": 492, "log10_of_the_prefactor_of_exp(−ΔH/RT)_per_s": 17.2}}, "300 °C": {"log10_of_the_rate_per_s": {"ωB97M-V": -27.6, "PBE0-D3(BJ)": -25.6, "r²SCAN-D4": -26.3, "ωB97M(2)": -27.2, "CCSD(T)": -26.8}, "spread_across_methods_in_powers_of_ten": 2.1, "in_ωB97M-V": {"set_by": "the products' parting", "ΔH_kJ_per_mol": 492, "log10_of_the_prefactor_of_exp(−ΔH/RT)_per_s": 17.2}}, "400 °C": {"log10_of_the_rate_per_s": {"ωB97M-V": -21.0, "PBE0-D3(BJ)": -19.2, "r²SCAN-D4": -19.9, "ωB97M(2)": -20.6, "CCSD(T)": -20.3}, "spread_across_methods_in_powers_of_ten": 1.8, "in_ωB97M-V": {"set_by": "the products' parting", "ΔH_kJ_per_mol": 492, "log10_of_the_prefactor_of_exp(−ΔH/RT)_per_s": 17.2}}}, "species": [{"species": "PFCl2", "name": "dichlorofluorophosphine", "formula": "Cl2FP", "spin": "singlet", "starts_relaxed": {"by the learned potential": 16, "by DFT, until clearly higher": 3}, "in_PBE0-D3(BJ)": {"bonds_to_the_centre": [{"ligand": "F", "count": 1, "distances_Å": {"P–F": 1.582}, "bond_order": 0.71, "relaxed_force_constant_N_per_m": 484, "ligand's_intrinsic_charge_e": -0.5}, {"ligand": "Cl", "count": 2, "distances_Å": {"P–Cl": 2.045}, "bond_order": 0.95, "relaxed_force_constant_N_per_m": 251, "ligand's_intrinsic_charge_e": -0.25}], "angles_degrees": {"Cl–P–Cl": [101], "Cl–P–F": [99]}, "centre's_charge_e": {"intrinsic": 0.99, "Bader": 1.94}, "dipole_moment_D": 0.7, "highest_filled_level_eV": -8.47, "orbital_gap_eV": 7.13, "zero_point_energy_kJ_per_mol": 16.0, "entropy_at_298_K_J_per_mol_K": 309, "strongest_harmonic_infrared_bands_[cm⁻¹,km/mol]": [[263, 1], [323, 2], [516, 186], [534, 73], [838, 132]], "atoms_Å": "P 0.000 0.000 0.000; F 1.327 -0.741 -0.440; Cl 0.772 1.869 0.304; Cl -0.113 -0.679 1.926"}}, {"species": "PCl2", "name": "phosphorus dichloride", "formula": "Cl2P", "spin": "doublet", "⟨S²⟩_in_ωB97M-V": 0.753, "starts_relaxed": {"by the learned potential": 8, "by DFT, until clearly higher": 3}, "in_PBE0-D3(BJ)": {"bonds_to_the_centre": [{"ligand": "Cl", "count": 2, "distances_Å": {"P–Cl": 2.034}, "bond_order": 1.05, "relaxed_force_constant_N_per_m": 269, "ligand's_intrinsic_charge_e": -0.21}], "angles_degrees": {"Cl–P–Cl": [102]}, "centre's_charge_e": {"intrinsic": 0.42, "Bader": 1.13}, "centre's_intrinsic_spin_population": 0.84, "dipole_moment_D": 0.57, "highest_filled_level_eV": -6.64, "orbital_gap_eV": 3.46, "zero_point_energy_kJ_per_mol": 7.6, "entropy_at_298_K_J_per_mol_K": 287, "strongest_harmonic_infrared_bands_[cm⁻¹,km/mol]": [[207, 1], [524, 145], [534, 38]], "atoms_Å": "P 0.000 0.000 0.000; Cl -0.631 -0.293 1.912; Cl 1.690 -1.129 -0.078"}}, {"species": "F", "name": "fluorine atom", "formula": "F", "smiles": "[F]", "spin": "doublet", "⟨S²⟩_in_ωB97M-V": 0.752}], "run_times": ["search over shapes, conformers and spins, with the learned potential OrbMol-v2, 2 runs (3 to 4 atoms): 11 to 14 s each on 4 vCPUs (AMD EPYC).", "PBE0-D3(BJ) relaxations and vibrations, in the DFT code, 3 runs (1 to 4 atoms): 4 to 75 s each on 4 vCPUs (AMD EPYC).", "single points in four functionals, with PBE0's charges and bond orders, in the DFT code, 3 runs (1 to 4 atoms): 3 to 30 s each on 4 vCPUs (AMD EPYC).", "CCSD(T) in a triple-zeta basis, and MP2 in a quadruple-zeta one, in the DFT code (4 atoms): 15 s on 8 vCPUs (AMD EPYC).", "CCSD(T) in a triple-zeta basis, and MP2 in a quadruple-zeta one, in the DFT code, 2 runs (1 to 3 atoms): 4 to 9 s each on 4 vCPUs (AMD EPYC).", "PBE0-D3(BJ) single points of the two unrelaxed fragments, in the DFT code (3 atoms): 6 s on 4 vCPUs (AMD EPYC)."]}